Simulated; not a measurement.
{"formula": "CoSn2F11", "space_group": "Ibam", "property": "refractive index and optical absorption", "method": {"name": "r²SCAN+U by independent particles, moved to HSE06's gap, without excitons, local fields, phonons or spin–orbit coupling", "program": "dft", "known_error": "We have no test on magnets, and in our tests on 54 other crystals with direct gaps over 1.2 eV, it missed the refractive index measured below the gap by 3% on average."}, "notes": ["The onsets share the error of HSE06's gap. In our tests on 44 magnetic insulators of 3d metals, HSE06 missed the measured gap, mostly an edge of absorption, by 0.7 eV on average, and was usually too wide.", "The remaining notes are on the crystal's structure and ground state.", "In our tests on five chlorides and bromides, the gap in r²SCAN with a U was up to 1.5 eV too narrow. We have tested no fluoride, whose gap may be several eV too narrow.", "r²SCAN+U can choose the wrong magnetic order, or give one to a crystal that really has none."], "caution": "Some of these results are doubtful; see the notes after them.", "structure": {"cell": {"a": 7.715, "b": 9.547, "c": 9.968}, "sites": [["Co", "4a", 0, 0, 0.25], ["Sn", "8j", 0.1189, 0.3081, 0], ["F", "4d", 0.5, 0, 0], ["F", "8j", 0.1396, 0.7166, 0], ["F", "16k", 0.079, 0.1322, 0.1287], ["F", "16k", 0.2166, 0.3889, 0.1604]], "relaxed_in": "r²SCAN+U (U = 2.3 eV on Co)", "starting_structure": "a calculated one from the Alexandria database"}, "values": {"refractive_index_at_long_wavelengths": 1.55, "electronic_permittivity": 2.41, "refractive_index_at_589_nm": 1.58, "refractive_index_at_589_nm_by_polarisation": {"along a": 1.54, "along b": 1.61, "along c": 1.59}, "birefringence_at_long_wavelengths": 0.062, "birefringence_at_589_nm": 0.074, "abbe_number": 25, "onset_of_direct_absorption_at_1_per_μm_eV": 3.3, "onset_above_band_gap_eV": 0.09, "onset_of_direct_absorption_at_10_per_μm_eV": 4.57, "direct_absorption_at_589_nm_per_μm": 0, "efficiency_of_an_ideal_solar_cell_0.5_μm_thick_by_direct_absorption_percent": 1.6}, "ground_state": {"method": "r²SCAN+U", "program": "dft", "energy_above_hull_meV_per_atom": 118, "magnetic_order": "antiferromagnetic"}, "notes_on_the_results": {"notes": ["Every transition is moved up by 1.74 eV, which makes the least direct gap 3.23 eV, as in HSE06. That is also its band gap, to within 0.02 eV.", "The transition across r²SCAN+U's least direct gap, at Γ, is forbidden or nearly so: its Kane energy 2|p|²/m is under 0.01 eV. No transition at that point up to 3.0 eV higher has a mean Kane energy of 1 eV.", "The polarisations' onsets lie close together: their spread, from where one reaches 1 per μm to where all do, is 0.05 eV.", "Up to 10 eV, the mean ε₂, smoothed by 0.1 eV, has peaks of 0.37 at 3.9 eV, 0.91 at 4.8 eV, 0.96 at 5.8 eV and 1.2 at 8.1 eV.", "The shift exceeds the gap that it corrects, so the strength of the absorption near the edge is uncertain. Where that absorption is strong, the index is uncertain too, even at long wavelengths. In a magnet one shift for all transitions is crude, and those within an ion's own shell, which colour many such crystals, are missing."]}, "run_times": {"this_property": ["HSE06 single point with band energies (28 atoms, 3×3×3 k-mesh, bands at 5 k-points, spin-polarised): 2.5 min on 16 vCPUs (AMD EPYC).", "r²SCAN+U single point with independent-particle optics (28 atoms, 96 k-points, 48-point k-mesh for the optics, 213 bands, k·p interpolation between the k-points, spin-polarised): 77 s on 16 vCPUs (AMD EPYC).", "r²SCAN+U single point with independent-particle optics (28 atoms, 96 k-points, 1 k-point for the optics, 46 empty bands, spin-polarised): 84 s on 16 vCPUs (AMD EPYC).", "Together these used 83 vCPU-minutes."]}}